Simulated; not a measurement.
{"formula": "BaGaSb3", "space_group": "Cc", "property": "electric field gradients and quadrupole couplings", "method": {"name": "r²SCAN+rVV10", "program": "dft", "known_error": "In our tests on 74 crystals, 83 quadrupole couplings of various elements lay typically 10% from the measured ones, and within 25% four times in five, though small ones can be far off."}, "notes": ["The gradients are for atoms at rest. Vzz is the tensor's principal value of largest size. A coupling is the size of eQVzz/h, for the isotope's tabulated quadrupole moment Q (Stone, IAEA, INDC(NDS)-0833, 2021). A site's number counts its element's sites in the structure's order.", "Spin–orbit coupling is left out, which can move the gradients at and beside Sb. In our tests it moved some heavy elements' by next to nothing, and Bi's in Bi₂Se₃ by over half.", "The remaining notes are on the crystal's structure and ground state.", "Without spin–orbit coupling, a narrow gap in r²SCAN+rVV10 of a compound of Sb, Te, Hg or Tl can be too wide as well as too narrow."], "caution": "Some of these results are doubtful; see the notes after them.", "values": {"sites": {"Ba": {"Vzz_1e21_V_per_m2": 7.39, "asymmetry": 0.97, "isotope": "137Ba", "quadrupole_coupling_size_MHz": 42.2, "highest_NQR_line_MHz": 24.2}, "Ga": {"Vzz_1e21_V_per_m2": 3.31, "asymmetry": 0.87, "isotope": "69Ga", "quadrupole_coupling_size_MHz": 13.7, "highest_NQR_line_MHz": 7.68}, "Sb1": {"Vzz_1e21_V_per_m2": -30.7, "asymmetry": 0.89, "Vzz_axis": "at 81° to its shortest bond (to Ga)", "isotope": "121Sb", "quadrupole_coupling_size_MHz": 404, "highest_NQR_line_MHz": 109}, "Sb2": {"Vzz_1e21_V_per_m2": 29.7, "asymmetry": 0.54, "Vzz_axis": "at 85° to its shortest bond (to Ga)", "isotope": "121Sb", "quadrupole_coupling_size_MHz": 390, "highest_NQR_line_MHz": 111}, "Sb3": {"Vzz_1e21_V_per_m2": -27.4, "asymmetry": 0.37, "Vzz_axis": "at 33° to its shortest bond (to Ga)", "isotope": "121Sb", "quadrupole_coupling_size_MHz": 360, "highest_NQR_line_MHz": 105}}}, "structure": {"cell": {"a": 8.126, "b": 9.733, "c": 8.596, "beta": 92.48}, "sites": [["Ba", "4a", 0, 0.1475, 0], ["Ga", "4a", 0.0373, 0.4833, 0.5613], ["Sb", "4a", 0.2956, 0.3663, 0.1441], ["Sb", "4a", 0.3366, 0.0142, 0.3013], ["Sb", "4a", 0.4886, 0.2541, 0.9053]], "relaxed_in": "r²SCAN+rVV10", "starting_structure": "a calculated one from the Alexandria database"}, "ground_state": {"method": "r²SCAN+rVV10", "program": "dft", "energy_above_hull_meV_per_atom": 114, "magnetic_order": "none"}, "notes_on_the_results": {"notes": ["By Löwdin's projections, Sb1's p orbital along the axis of Vzz holds 1.40 electrons, and the two across it 1.07 each on average; Sb2's p orbital along the axis of Vzz holds 0.94 electrons, and the two across it 1.22 each on average; Sb3's p orbital along the axis of Vzz holds 1.26 electrons, and the two across it 0.99 each on average. These counts move charge from anions to cations, so they compare only between sites with like neighbours, and to about 0.03 electron. In our tests such counts followed large changes of a gradient, but not always those of about 10%.", "Where the asymmetry is near 1, Vzz's sign and axis say little."]}, "run_times": {"this_property": ["r²SCAN+rVV10 single point with electric field gradients (10 atoms, 135 k-points): 19 s on 16 vCPUs (AMD EPYC).", "r²SCAN+rVV10 single point (10 atoms, 135 k-points): 22 s on 16 vCPUs (AMD EPYC).", "Together these used 11 vCPU-minutes."]}}